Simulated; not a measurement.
{"material": "P2₁/c La₂Si₂O₇(011), distorted by relaxation, on Im-3m Nb(110)", "what": "A dielectric film's permittivity, and the inverse capacitance of its ideal interface, calculated in r²SCAN+rVV10", "check_against_measurements": "The interface capacitance from this method failed its check against measurements, so it is only an ideal, abrupt interface's and shouldn't be taken for a real device's. On six measured capacitors it did worse than guessing, being about 60 m²/F too low for two of amorphous Al₂O₃, for which sapphire stood in, and from 7 too low to 9 too high for the others. The permittivities were far better than guessing, but also missed the bars that were set beforehand: the static one through a few crystals with soft modes, and the electronic one narrowly.", "cell": {"method": "Both lattices are from r²SCAN+rVV10 in VASP, and the electrode is strained to fit the film. This is the pair's smallest fit, whose faces needn't be those that would grow. The learned potential PET-MAD, with D3's dispersion, relaxed 32 placings and chose the endings and how the two lie. r²SCAN+rVV10 in our DFT code then relaxed the stack to 0.01 eV/Å, within any symmetry that it nearly had, and with the electrode's last 3 Å held where that potential left it. The DFT runs have no spin. It wasn't searched for unstable modes, and nothing tests whether the two would react.", "film": {"bulk_lattice_lengths_A": [5.424, 8.746, 14.177], "atoms": 132, "thickness_between_outer_atoms_A": 20.9, "plane_at_the_interface_before_relaxing": "2 La"}, "electrode": {"bulk_lattice_lengths_A": [3.294, 3.294, 3.294], "atoms": 55, "thickness_between_outer_atoms_A": 9.5, "plane_at_the_interface_before_relaxing": "11 Nb", "strain_in_the_plane": "+2.2% and −0.7%"}, "shortest_distance_across": "2.12 Å, from the electrode's Nb to the film's O"}, "warnings": ["Some of these results are doubtful; see the notes after them."], "with_frozen_ions": {"method": "r²SCAN+rVV10, with electrons and then holes drawn in by a charged sheet over the film. The ions are frozen.", "program": "our DFT code", "no_value": "The gate changed the filling of the film's own levels by more than our limit, which is 2% of the added carriers, with both electrons and holes. That says nothing of a real stack's leakage, since this functional's gaps are too narrow and the levels may belong to the film's cut faces."}, "bulk_crystal": {"method": "The dielectric response of the film's bulk crystal in r²SCAN+rVV10, along the film's normal, at 0 K and in a fixed cell", "program": "our DFT code", "known_error": "Against measurements, the electronic value was 5% too high on average (41 crystals). The static one was a median of 5% off (43), but up to 60% too high where a mode is soft, and over three times too high in rutile.", "warnings": ["Some of these results are doubtful; see the notes after them."], "pressure_at_this_lattice_GPa": -0.1, "static_permittivity": 11.3, "electronic_permittivity": 3.26, "notes_on_the_results": {"warnings": ["The static dielectric tensor may be off by 0.1% because a polar mode is soft. Rerun with .accuracy('high') and without any SCF tolerance, then compare the two tensors."]}}, "structure": {"about": "As relaxed above. The first 132 atoms are the film's.", "cell_in_the_plane_A": [[5.424, 0.0], [-0.094, 15.782]], "symbols": "La La O O O O O La O Si O O Si O Si Si O O O La O O O O La O O O Si Si O Si O O Si O La O O O O O La La La La O O O O O La O Si O O Si O Si Si O O O La O O O O La O O O Si Si O Si O O Si O La O O O O O La La La La O O O O O La O Si O O Si O Si Si O O O La O O O O La O O O Si Si O Si O O Si O La O O O O O La La Nb Nb Nb Nb Nb Nb Nb Nb Nb Nb Nb Nb Nb Nb Nb Nb Nb Nb Nb Nb Nb Nb Nb Nb Nb Nb Nb Nb Nb Nb Nb Nb Nb Nb Nb Nb Nb Nb Nb Nb Nb Nb Nb Nb Nb Nb Nb Nb Nb Nb Nb Nb Nb Nb Nb", "positions_A": "4.36 8.94 38.22; 4.45 2.91 38.01; 2.80 10.60 38.02; 0.14 10.88 37.76; 1.43 2.66 37.93; 4.17 0.90 37.39; 0.72 7.74 37.63; 4.10 12.77 36.99; 3.03 4.46 36.89; 1.56 10.80 36.96; 3.23 7.70 36.68; 0.25 4.59 36.79; 1.61 3.70 36.71; 5.44 14.64 36.30; 1.65 7.96 36.31; 4.20 15.68 36.13; 1.90 12.17 36.20; 2.94 14.67 35.99; 1.49 9.55 35.91; 4.33 5.89 35.35; 1.61 3.04 35.20; 1.18 7.06 35.07; 4.71 12.30 34.93; 4.43 0.83 34.78; 1.43 13.72 34.41; 4.10 10.01 33.80; 2.86 4.92 33.71; 4.01 7.36 33.46; 1.65 3.83 33.78; 4.28 11.61 33.54; 0.28 4.69 33.48; 4.32 0.34 33.24; 0.02 15.06 32.88; 2.93 12.27 32.91; 4.16 8.79 32.74; 2.86 15.33 32.87; 1.53 6.87 32.73; 0.06 11.95 32.51; 1.98 2.86 32.54; 4.58 1.57 32.24; 5.51 8.78 31.84; 2.89 8.86 31.70; 4.18 3.87 31.61; 1.48 0.93 31.43; 4.18 13.70 31.16; 1.48 10.79 30.93; 2.78 5.77 30.78; 0.20 5.91 30.63; 1.12 13.09 30.30; 3.72 11.72 30.09; 0.19 2.70 30.05; 4.15 7.77 29.79; 2.71 15.17 29.72; 1.54 5.85 29.70; 2.79 2.46 29.75; 0.11 15.36 29.63; 1.36 14.34 29.31; 5.44 9.95 29.07; 1.43 3.00 29.05; 4.07 10.80 28.82; 1.77 7.23 28.90; 2.84 9.75 28.75; 1.54 4.59 28.68; 4.23 1.04 28.25; 1.39 13.85 27.76; 1.09 2.12 27.74; 4.58 7.69 27.54; 4.19 11.69 27.45; 1.41 8.79 27.04; 4.12 5.26 26.57; 2.83 0.03 26.49; 3.88 2.59 26.43; 1.50 14.76 26.41; 4.23 6.85 26.22; 0.13 15.63 26.19; 4.20 11.24 25.90; 5.45 10.22 25.56; 2.85 7.38 25.54; 4.12 3.95 25.60; 2.85 10.43 25.47; 1.52 2.03 25.51; 5.46 7.17 25.22; 1.82 13.86 25.12; 4.45 12.48 24.90; 5.46 3.87 24.68; 2.88 4.00 24.52; 4.10 14.79 24.36; 1.37 11.88 23.99; 4.21 8.91 23.77; 1.49 5.95 23.75; 2.77 0.93 23.57; 0.12 0.96 23.48; 0.97 8.11 22.77; 3.63 6.92 22.86; 0.00 13.63 22.67; 4.13 2.90 22.60; 2.69 10.13 22.28; 1.47 1.00 22.57; 2.51 13.24 22.22; 0.14 10.47 22.23; 1.31 9.38 21.84; 5.36 5.11 21.92; 1.19 13.99 21.62; 4.01 5.98 21.63; 1.54 2.49 21.97; 2.81 4.88 21.68; 1.45 15.60 21.48; 4.12 11.93 20.81; 1.26 8.94 20.24; 0.67 13.43 20.20; 4.41 2.82 20.14; 4.10 6.79 20.22; 1.27 3.99 20.12; 4.36 0.44 19.13; 2.58 11.03 19.27; 3.43 13.64 19.20; 1.34 10.04 19.01; 3.70 1.97 18.98; 0.05 11.00 18.93; 4.06 6.08 18.73; 5.41 5.23 18.56; 2.10 1.96 19.12; 3.88 14.85 18.30; 2.70 5.25 18.62; 1.45 12.84 18.12; 4.06 2.33 17.42; 1.53 9.28 17.57; 4.08 7.24 17.54; 5.19 14.54 17.36; 2.64 15.24 17.30; 1.36 6.92 17.61; 0.86 1.03 17.42; 3.87 5.28 6.00; 5.35 6.00 8.20; 3.89 5.31 10.51; 5.32 6.03 12.78; 3.97 5.28 15.04; 4.35 8.15 6.00; 0.41 8.87 8.20; 4.33 8.19 10.54; 0.33 8.92 12.92; 4.13 8.04 15.46; 1.40 6.71 6.00; 2.88 7.44 8.20; 1.38 6.78 10.52; 2.87 7.51 12.83; 1.36 6.80 14.77; 4.83 11.02 6.00; 0.88 11.74 8.20; 4.83 10.98 10.55; 0.80 11.70 12.87; 4.74 10.97 15.13; 1.88 9.58 6.00; 3.36 10.30 8.20; 1.88 9.60 10.54; 3.29 10.30 12.91; 1.75 9.61 15.49; 5.30 13.89 6.00; 1.36 14.61 8.20; 5.29 13.85 10.50; 1.36 14.56 12.78; 5.24 13.92 15.19; 2.35 12.45 6.00; 3.83 13.17 8.20; 2.34 12.42 10.52; 3.81 13.14 12.83; 2.27 12.45 14.91; 0.45 0.97 6.00; 1.93 1.70 8.20; 0.47 0.96 10.49; 2.05 1.70 12.71; 0.60 1.05 14.69; 2.83 15.32 6.00; 4.40 0.26 8.20; 2.83 15.31 10.50; 4.45 0.24 12.73; 2.88 15.31 15.14; 0.92 3.84 6.00; 2.40 4.57 8.20; 0.96 3.87 10.50; 2.46 4.59 12.80; 1.08 3.88 14.92; 3.40 2.41 6.00; 4.88 3.13 8.20; 3.44 2.43 10.50; 4.96 3.17 12.79; 3.59 2.48 15.36"}, "notes_on_the_results": {"warnings": ["In the film's middle, bonds have changed by 0.04 Å rms and the spacing by +0.1%. So it is no longer quite the named crystal."]}, "run_times": ["structure search with the learned potential PET-MAD and D3 (187 atoms): 479 s on 16 vCPUs (Intel Xeon).", "r²SCAN+rVV10 relaxation of the stack in our DFT code (187 atoms): 773 s on 32 vCPUs (AMD EPYC).", "r²SCAN+rVV10 gating of the stack with frozen ions in our DFT code, 2 runs (187 atoms): 1,341 to 1,756 s each on 32 vCPUs (Intel Xeon).", "r²SCAN+rVV10 dielectric response of the bulk crystal in our DFT code (44 atoms): 197 s on 32 vCPUs (AMD EPYC)."]}